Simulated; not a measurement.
{"material": "anatase TiO₂ with 1 Gd for Ti and 1 F for O in 8 formula units, in the lowest arrangement found, stress-free", "wanted": "its permittivity, soft modes and gap, as a capacitor's dielectric", "series": ["anatase TiO₂ with 1 M for Ti and 1 F for O in 8 formula units, in the lowest arrangement found, stress-free: M changes", "anatase TiO₂ with 1 Gd for Ti in 8 formula units, made neutral, in the lowest arrangement found, stress-free: what makes it neutral changes", "anatase TiO₂ with n times 1 Gd for Ti and 1 F for O, in the lowest arrangement found, stress-free: the share changes"], "method": "Plane-wave PAW DFT in VASP 6.6.1 (a patched build, r10), at 0 K and without spin, in a neutral periodic cell, Ti₇GdO₁₅F. It has a cutoff of 600 eV, mostly the GW potentials, a correction for Pulay stress, and 8 k-points, moved a quarter of a step off Γ. The 4f shell of Gd is held in the core. The learned potential PET-MAD relaxed all 5 distinct arrangements of the added and missing atoms. It then searched for distortions from 184 shaken starts, and PBEsol relaxed its lowest minimum. The arrangements had two searches, of which the second and longer favoured symmetric ones, and replaced the first only if PBEsol put it 3 meV per formula unit lower. Each functional relaxed the atoms and the lattice itself, and went on downhill wherever a vibration at Γ was unstable, alone or with a strain, whose stiffness was taken from the learned potential. So only distortions with this cell's period were tried. Force constants are by central differences: along all 69 directions in PBEsol, and along the soft and polar ones (17 in r²SCAN+rVV10 and 19 in the LDA) in the others, with PBEsol's between the rest. Optical permittivities and Born charges are by perturbation theory, which VASP doesn't have for meta-GGAs. So each permittivity that is labelled r²SCAN+rVV10 has that functional's structure and forces, but PBEsol's optical part and Born charges on that structure. For fields of 1 MV/cm, the atoms are relaxed at fixed strain under the field's forces on their zero-field Born charges, with the symmetry that the field leaves. Gaps are on a finer mesh through Γ. A hybrid's is for the r²SCAN+rVV10 structure, as PBEsol's gap there plus the hybrid's change from it on a coarse mesh. The dielectric-dependent hybrid is PBE0 with its share of exact exchange set to 1 over PBEsol's mean optical permittivity there.", "definitions": "Permittivities are relative and at fixed strain, for one domain with classical ions at 0 K, and have no part from moving walls, hopping defects or carriers. a, b and c are the conventional axes of the ideal anatase structure, as this cell deforms them. Where it shears them, values along a, b and c are along the three perpendicular directions that lie nearest to them. A mean is a third of the trace. A numerical range is for every force constant being 0.1 eV/Å² stiffer or softer, and a permittivity is given as over a value where a direction that carries a dipole is too flat to resolve. The permittivity between two fields is the change in electric displacement over the change in field, each applied to the relaxed cell. An axis's soft mode is the lowest transverse vibration that gives at least a tenth of the ions' permittivity along it, or else the one that gives most. Where several give about a tenth, a slight change in the forces can change which that is. A negative frequency is an imaginary one. A polar distortion is one that allows a polarisation which the ions on their ideal sites wouldn't, and may be only a dopant's off-centring. Shifts are from the nearest ideal sites, less the anions' mean shift. Their polarisation has no part from the electrons, and includes that of the atoms that move around a dopant or vacancy, which isn't ferroelectricity. Space groups hold within 0.012 Å, and coordinations are Hoppe's effective ones. A cell's framework is the bonds of the cations on Ti's sites, up to 1.3 times each one's mean length. The cell counts as its phase while it keeps most of the ideal framework's bonds, gains few others, and keeps roughly its shape, so it may be tilted, distorted, or rebuilt around a dopant.", "known_errors": ["Against measurements, where the first method is judged by marks that were set beforehand. In these checks alone, a cell with any polar distortion counts as having a 1/ε of 0, since none of the measured crystals is ferroelectric.", "1/ε of rutile, anatase, SnO₂ and GeO₂ at room temperature, in r²SCAN+rVV10, PBEsol and the LDA: 7 values are off by a mean 27%, 31% and 21%, or with signs −23%, −31% and −19% (mark 20%). That misses.", "1/ε of rutile, titanates and BaZrO₃ under 50 K, in r²SCAN+rVV10, PBEsol and the LDA: 6 values are off by a mean 32%, 49% and 31%, or with signs −27%, −49% and −2.7% (mark 20%). That misses.", "1/ε between undoped oxides or their axes, in r²SCAN+rVV10, PBEsol and the LDA: 20 changes are off by 23%, 24% and 26% of their mean size (mark 50%); the sign is right in 20, 20 and 20 of 20 (mark 80%). That passes. Scored again afterwards, with each polar cell's own permittivity: 20 changes are off by 24%, 26% and 26% of their mean size; the sign is right in 20, 19 and 20 of 20.", "1/ε with doping or alloying, in rutile, perovskites and MgO, where Al in rutile has only a sign, in r²SCAN+rVV10, PBEsol and the LDA: 7 changes are off by 132%, 122% and 136% of their mean size (mark 50%); the sign is right in 8, 5 and 7 of 10 (mark 80%). That misses. Scored again afterwards, with each polar cell's own permittivity: 7 changes are off by 62%, 72% and 63% of their mean size; the sign is right in 8, 6 and 7 of 10.", "SrTiO₃'s permittivity between ±1 MV/cm at room temperature, from a fit that is probably extrapolated, and which of two directions in rutile a field lowers more, in r²SCAN+rVV10, PBEsol and the LDA: 1 value is off by 39%, 54% and 17%, or with signs 39%, 54% and 17% (mark 30%); the sign is right in 1, 1 and 1 of 1 (mark 100%). That misses.", "Undoped oxides' soft modes at room temperature, in r²SCAN+rVV10, PBEsol and the LDA: 11 values are off by a mean 17%, 27% and 15%, or with signs −14%, −27% and −9% (mark 15%). That misses.", "Undoped oxides' lattice constants at room temperature, in r²SCAN+rVV10, PBEsol and the LDA: 12 values are off by a mean 0.2%, 0.3% and 1.2%, or with signs −0.2%, −0.3% and −1.2% (mark 0.5%). That passes.", "Undoped oxides' optical permittivity, which for the first method is PBEsol's on its structure, in r²SCAN+rVV10, PBEsol and the LDA: 7 values are off by a mean 15%, 16% and 15%, or with signs 15%, 16% and 15% (mark 10%). That misses.", "Undoped oxides' gaps, mostly optical ones, in HSE06, the dielectric-dependent hybrid, r²SCAN+rVV10, PBEsol and the LDA: 18 values are off by a mean 8%, 6%, 29%, 42% and 40%, or with signs −2.6%, 3.0%, −29%, −42% and −40% (mark 10%); 11 changes are off by 38%, 20%, 38%, 48% and 43% of their mean size (mark 50%); the sign is right in 10, 11, 10, 9 and 10 of 11 (mark 80%). That passes.", "A ferroelectric cell's permittivity is that of one frozen domain. So a dopant or strain that makes it more polar can lower it here, and yet raise it at room temperature, by bringing the Curie point nearer. No such permittivity has a check against measurements.", "A finer k-mesh moved a soft mode's force constant by up to 0.1 eV/Å² in rutile, anatase and SrTiO₃, which is about 3% of a permittivity of 100, and 30% of one of 1,000. Equivalent axes can differ by as much. Four cases were repeated whole on finer meshes, which moved their gaps by under 1%.", "In the first 63 repeats in Quantum ESPRESSO, with other potentials, PBEsol's 1/ε differed by a median 3%. Soft crystals differed more: KTaO₃'s permittivity was about 330 here and 2,500 there, and BaO's 109 and 75.", "A doped cell is one arrangement, and not an average over them. So the arrangement, and the cell's shape, can decide the sign of a change, and of a trend with the share.", "The learned potential slightly favours polar forms. Of the first 135 cells that were searched again from another seed, two ended lower, by 1 and 4 meV per formula unit. "], "doubts": ["Some of these results are doubtful; see the notes after them."], "static_permittivity_along_a_b_c": {"r²SCAN+rVV10": [38.3, 176, 24.1], "PBEsol": [42.9, 300, 25.3], "LDA": [33.7, 83.4, 23.4]}, "mean_static_permittivity": {"r²SCAN+rVV10": 79.6, "PBEsol": 123, "LDA": 46.9}, "optical_permittivity_along_a_b_c": {"PBEsol on the r²SCAN+rVV10 structure": [5.74, 6.26, 5.67], "PBEsol": [5.74, 6.24, 5.67], "LDA": [5.77, 6.27, 5.7]}, "along b (the most polarisable axis in PBEsol)": {"static_permittivity's_numerical_range": {"r²SCAN+rVV10": [139, "no upper bound"], "PBEsol": [217, 760], "LDA": [74.5, 131]}, "permittivity_between_fields_of_±1_MV_per_cm": {"r²SCAN+rVV10": 107, "PBEsol": 117, "LDA": 75.1}, "polarisation_gained_in_each_field_uC_per_cm2": {"r²SCAN+rVV10": [9.42, 9.42], "PBEsol": [10.28, 10.28], "LDA": [6.56, 6.56]}, "energy_stored_in_each_field_J_per_cm3": {"r²SCAN+rVV10": [3.92, 3.92], "PBEsol": [3.97, 3.97], "LDA": [3.13, 3.13]}}, "soft_mode_along_a_b_c_per_cm": {"r²SCAN+rVV10": [136, 35, 352], "PBEsol": [127, 36, 329], "LDA": [270, 45, 354]}, "its_share_of_the_ions'_permittivity": {"r²SCAN+rVV10": [0.11, 0.29, 0.31], "PBEsol": [0.16, 0.68, 0.13], "LDA": [0.44, 0.23, 0.24]}, "the_cell's_lowest_and_highest_optical_vibration_per_cm": {"PBEsol": [36, 812]}, "gap_eV": {"r²SCAN+rVV10": 2.53, "PBEsol": 2.14, "LDA": 2.13, "HSE06": 3.69, "dielectric-dependent hybrid": 3.69}, "dielectric-dependent_hybrid's_share_of_exact_exchange": 0.17, "space_group": {"r²SCAN+rVV10": "Cm, with a polar distortion", "PBEsol": "Cm, with a polar distortion", "LDA": "Cm, with a polar distortion"}, "a_b_c_A": {"r²SCAN+rVV10": [3.772, 3.806, 10.113], "PBEsol": [3.773, 3.807, 10.096], "LDA": [3.741, 3.77, 10.026]}, "angles_deg": {"r²SCAN+rVV10": [90.0, 91.0, 90.0], "PBEsol": [90.0, 90.9, 90.0], "LDA": [90.0, 91.0, 90.0]}, "volume_per_formula_unit_A3": {"r²SCAN+rVV10": 36.3, "PBEsol": 36.25, "LDA": 35.35}, "mean_polar_shift_of_Ti_along_a_b_c_A": {"r²SCAN+rVV10": [-0.018, 0.0, 0.058], "PBEsol": [-0.018, 0.0, 0.057], "LDA": [-0.021, 0.0, 0.059]}, "polarisation_of_the_ions'_shifts_by_formal_charges_uC_per_cm2": {"r²SCAN+rVV10": 5.6, "PBEsol": 5.6, "LDA": 6.2}, "what_explains_them_in_r²SCAN+rVV10": {"by_element": {"Ti": {"mean_bond_A": 1.937, "shortest_bond_A": 1.845, "coordination": 5.8, "largest_shift_A": 0.3, "mean_PBEsol_born_charge_along_a_b_c_e": [6.02, 6.44, 5.53]}, "Gd": {"mean_bond_A": 2.247, "shortest_bond_A": 2.154, "coordination": 5.7, "largest_shift_A": 0.06, "mean_PBEsol_born_charge_along_a_b_c_e": [3.54, 4.28, 4.37]}, "O": {"largest_shift_A": 0.48, "mean_PBEsol_born_charge_along_a_b_c_e": [-2.81, -3.23, -2.81]}, "F": {"largest_shift_A": 0.72, "mean_PBEsol_born_charge_along_a_b_c_e": [-3.55, -0.88, -0.88]}}, "framework's_bonds": {"ideal": 48, "lost": 1, "new": 0}, "valence_edge": {"over_the_mean_potential_at_the_oxygen_cores_eV": 122.27, "elements'_shares": {"O": 0.94}}, "conduction_edge": {"over_the_mean_potential_at_the_oxygen_cores_eV": 124.8, "elements'_shares": {"Ti": 0.98}}}, "changes": {"from": "anatase TiO₂, stress-free", "1000 over the mean static permittivity": {"r²SCAN+rVV10": -8.4, "PBEsol": -11.1, "LDA": -1.1, "methods_agree_on_the_sign": "yes"}, "the permittivity between fields of ±1 MV/cm along the most polarisable axis": {"r²SCAN+rVV10": 49.7, "PBEsol": 54.4, "LDA": 22.0, "methods_agree_on_the_sign": "yes"}, "the gap, in eV": {"r²SCAN+rVV10": -0.02, "PBEsol": 0.0, "LDA": 0.02, "HSE06": 0.0, "dielectric-dependent hybrid": 0.19, "methods_agree_on_the_sign": "too close to tell"}}, "r²SCAN+rVV10_structure": {"cell_A": [[3.772, 3.806, -0.034], [3.772, -3.806, -0.034], [0.082, 0.0, -10.113]], "fractional_positions": {"Ti": "0.9940 0.4982 0.4989; 0.4982 0.9940 0.4989; 0.2435 0.2435 0.2692; 0.2399 0.7435 0.7344; 0.7435 0.2399 0.7344; 0.7613 0.7613 0.2640; 0.5057 0.5057 0.9726", "Gd": "0.0081 0.0081 0.9997", "O": "0.0019 0.5023 0.3000; 0.9859 0.4957 0.6918; 0.9815 0.9815 0.7687; 0.5023 0.0019 0.3000; 0.2998 0.2998 0.0737; 0.2291 0.2291 0.4595; 0.4957 0.9859 0.6918; 0.0042 0.0042 0.2252; 0.2602 0.7303 0.5365; 0.2969 0.7689 0.9248; 0.4662 0.4662 0.7783; 0.7303 0.2602 0.5365; 0.7167 0.7167 0.0759; 0.7645 0.7645 0.4594; 0.7689 0.2969 0.9248", "F": "0.5018 0.5018 0.2810"}}, "notes_on_the_results": {"doubts": ["In r²SCAN+rVV10, PBEsol and the LDA a vibration that carries a dipole is so soft that the static permittivity along b (the most polarisable axis in PBEsol) is uncertain by more than 20%.", "The functionals differ more than twofold on the static permittivity along b (the most polarisable axis in PBEsol).", "In r²SCAN+rVV10, PBEsol and the LDA the cell is polar, so its permittivity may be a frozen ferroelectric's, and far from that at room temperature."]}, "run_times": ["a search with the learned potential PET-MAD (24 atoms): 205 s on 16 vCPUs (AMD EPYC).", "a search with the learned potential PET-MAD (24 atoms): 180 s on 32 vCPUs (Intel Xeon).", "PBEsol relaxation in VASP, 2 runs (24 atoms): 116 to 308 s each on 16 vCPUs (AMD EPYC, Intel Xeon).", "PBEsol forces on displaced atoms in VASP, 4 runs (24 atoms): 987 to 1,442 s each on 16 vCPUs (AMD EPYC).", "r²SCAN+rVV10 relaxation in VASP (24 atoms): 540 s on 16 vCPUs (Intel Xeon).", "PBEsol permittivity and Born charges by perturbation theory in VASP, 2 runs (24 atoms): 557 to 622 s each on 16 vCPUs (AMD EPYC).", "r²SCAN+rVV10 forces on displaced atoms in VASP, 5 runs (24 atoms): 520 to 2,531 s each on 16 vCPUs (AMD EPYC).", "r²SCAN+rVV10 relaxation under constant forces in VASP (24 atoms): 1,364 s on 16 vCPUs (AMD EPYC).", "r²SCAN+rVV10 levels on a fine mesh in VASP (24 atoms): 618 s on 16 vCPUs (AMD EPYC).", "PBEsol relaxation under constant forces in VASP (24 atoms): 338 s on 16 vCPUs (AMD EPYC).", "PBEsol levels on a fine mesh in VASP, 2 runs (24 atoms): 287 to 323 s each on 16 vCPUs (AMD EPYC).", "LDA relaxation in VASP (24 atoms): 195 s on 16 vCPUs (AMD EPYC).", "LDA forces on displaced atoms in VASP, 3 runs (24 atoms): 118 to 671 s each on 16 vCPUs (AMD EPYC, Intel Xeon).", "LDA permittivity and Born charges by perturbation theory in VASP (24 atoms): 550 s on 16 vCPUs (AMD EPYC).", "LDA relaxation under constant forces in VASP (24 atoms): 176 s on 16 vCPUs (Intel Xeon).", "LDA levels on a fine mesh in VASP (24 atoms): 212 s on 16 vCPUs (AMD EPYC).", "HSE06 single point in VASP (24 atoms): 855 s on 32 vCPUs (AMD EPYC).", "dielectric-dependent hybrid single point in VASP (24 atoms): 657 s on 32 vCPUs (AMD EPYC)."]}